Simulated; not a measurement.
{"formula": "BaHgSe2", "space_group": "Pmc2_1", "property": "point defect", "of": {"defect": "Ba on Hg's site", "site": ["Hg", "2b", 0.5, 0.1433, 0.5066]}, "method": {"name": "HSE06 supercell at one k-point, with the atoms held where r²SCAN+rVV10 left them after a search in PBEsol, and corrected for its size", "program": "VASP 6.6.1, with our DFT code for the band gap and the permittivities, and pydefect 0.10.1 for the correction", "known_error": "This sort of defect wasn't checked systematically, but donors' levels deeper than 0.1 eV were 0.3 eV from measured ones on average, and anion vacancies' 0.5 eV; it binds localised holes less deeply than our study in r²SCAN, by up to 2 eV in the widest gaps."}, "notes": ["Charges from +2 to −2 were calculated, in a supercell of 64 atoms whose images lie 11.6 Å apart. There, at one mean-value k-point, away from Γ, VASP relaxed 19 defect structures with PBEsol, and then, with r²SCAN+rVV10, the best at each charge that the defect held. A relaxation stops, often at its first step in the second functional, once it is predicted to gain under 4 meV more in the first or 8 meV in the second, and that gain is counted. One that runs out of steps may have up to 50 meV left. The size correction (after Kumagai and Oba) uses a static permittivity of 13.6 to 16.4 by axis. Of two sites it is on the one that is lowest at a charge of 0, by 0.27 eV in PBEsol. Its other charges were started only there, and on another site its levels may differ.", "An electron that might trap itself beside it wasn't sought.", "The remaining notes are on the crystal's structure and ground state.", "Without spin–orbit coupling, a narrow gap in r²SCAN+rVV10 of a compound of Sb, Te, Hg or Tl can be too wide as well as too narrow."], "caution": "Some of these results are doubtful; see the notes after them.", "values": {"stable_charges": null, "transition_levels": null}, "structure": {"cell": {"a": 4.374, "b": 14.906, "c": 7.608}, "sites": [["Ba", "2a", 0, 0.1012, 0], ["Ba", "2a", 0, 0.3916, 0.3201], ["Hg", "2b", 0.5, 0.1433, 0.5066], ["Hg", "2b", 0.5, 0.3515, 0.8395], ["Se", "2a", 0, 0.2263, 0.621], ["Se", "2b", 0.5, 0.0164, 0.2755], ["Se", "2b", 0.5, 0.2603, 0.1116], ["Se", "2b", 0.5, 0.4701, 0.6113]], "relaxed_in": "r²SCAN+rVV10", "starting_structure": "a measured one from the Crystallography Open Database"}, "ground_state": {"method": "r²SCAN+rVV10", "program": "our DFT code", "energy_above_hull_meV_per_atom": 0, "magnetic_order": "none"}, "notes_on_the_results": {"notes": ["VASP then ran HSE06 on three of the defect's structures and on the perfect cell, with the atoms held. Those are the states that were stable in r²SCAN or might become so, and the hybrid hasn't tested any other charge. The valence-band top is the perfect cell's highest level, moved by r²SCAN's step from its k-point to the true top, and the gap of 1.6 eV is HSE06's by our DFT code. These values leave out spin–orbit coupling, which narrows the ground state's gap by 0.08 eV.", "Its levels in HSE06 aren't settled, since the study in r²SCAN, with self-interaction taken out, traps a hole on it, and the hybrid binds it less than that study does, and by under 0.6 eV if at all, on a structure from that study.", "Counting from the valence-band top, the study from r²SCAN+rVV10's energies, in the same gap, has (+1/0) at 0.35 eV. That study's energy at a charge of +1 isn't plain r²SCAN's, whose self-interaction tends to spread a carrier. The trapped hole's energy is taken from its orbital, as calculated in the same structure without that carrier.", "These further numbers aren't settled. By HSE06's own states, at +2, +1 and 0, (+1/0) lies 0.14 eV above the valence-band top."]}, "run_times": {"this_property": ["Our DFT code, r²SCAN single point, 2 runs (16 atoms): 19 s (24 k-points) and 53 s (80 k-points) on 4 vCPUs (AMD EPYC).", "Our DFT code, r²SCAN single point with band energies (16 atoms, 24 k-points, bands at 44 k-points): 22 s on 16 vCPUs (Intel Xeon).", "Our DFT code, r²SCAN single point with band energies, 2 runs (16 atoms, 24 k-points): 22 s (bands at 7 k-points) and 26 s (bands at 8 k-points) on 4 vCPUs (AMD EPYC).", "Our DFT code, HSE06 single point with band energies (16 atoms, 30 k-points, bands at 2 k-points): 3.6 min on 32 vCPUs (Intel Xeon).", "Our DFT code, r²SCAN single point with band energies (16 atoms, 40 k-points, bands at 4 k-points): 28 s on 4 vCPUs (AMD EPYC).", "Our DFT code, r²SCAN DFPT Γ-point phonons, permittivity and Born charges with their ground state (16 atoms, 60 k-points, 180-point k-mesh for the density and further k-points of its own for the field's response): 4.5 min on 16 vCPUs (AMD EPYC).", "pydefect, finite-size charge corrections, 24 runs: 2 to 6 s each on 4 vCPUs, summing to 74 s.", "Its runs, timed or not, include those on the perfect crystal, and the semilocal search for the defect's structures."]}}